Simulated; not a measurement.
{"formula": "BiScS3", "space_group": "R3c", "property": "refractive index and optical absorption", "method": {"name": "r²SCAN by independent particles, moved to HSE06's gap, without excitons, local fields, phonons or spin–orbit coupling", "program": "dft", "known_error": "In our tests on 54 crystals with direct gaps over 1.2 eV, it missed the refractive index measured below the gap by 3% on average, while Abbe numbers were about a quarter too high, and absorption near the edge was often only half the measured."}, "notes": ["If p, d or f levels of Bi form a band edge, spin–orbit coupling mixes them, which can brighten a weak or forbidden transition, though not one that parity forbids, and can shrink the spread between polarisations.", "The onsets share the error of HSE06's gap. In our tests on 56 compounds of Tl, Pb or Bi, HSE06 without spin–orbit coupling missed the measured gap by 0.5 eV on average, and was usually too wide.", "Coordinates of k are in the reciprocal axes of the conventional cell.", "The remaining notes are on the crystal's structure and ground state.", "Without spin–orbit coupling, the gap in r²SCAN of a compound of Pb, Bi or Po can be far wider than the real one, as it is in PbTe and Bi₂Te₃.", "With spin–orbit coupling a gap in r²SCAN is usually too narrow, so it needn't be nearer the real one than the gap without."], "caution": "Some of these results are doubtful; see the notes after them.", "values": {"refractive_index_at_long_wavelengths": 2.96, "electronic_permittivity": 8.75, "refractive_index_at_589_nm": 3.34, "refractive_index_at_589_nm_by_polarisation": {"across c": 3.39, "along c": 3.23}, "birefringence_at_long_wavelengths": 0.103, "birefringence_at_589_nm": 0.164, "abbe_number": null, "onset_of_direct_absorption_at_1_per_μm_eV": 2.47, "onset_above_band_gap_eV": 0.04, "onset_of_direct_absorption_at_10_per_μm_eV": 2.94, "direct_absorption_at_589_nm_per_μm": 0, "efficiency_of_an_ideal_solar_cell_0.5_μm_thick_by_direct_absorption_percent": 12.7}, "structure": {"cell": {"a": 6.83, "c": 17.834}, "sites": [["Bi", "6a", 0, 0, 0], ["Sc", "6a", 0, 0, 0.1996], ["S", "18b", 0.0614, 0.3481, 0.2727]], "relaxed_in": "r²SCAN", "starting_structure": "a calculated one, made by putting other elements into a structure from the Materials Project or the Crystallography Open Database and relaxing it with the learned potential PET-OMat"}, "ground_state": {"method": "r²SCAN", "program": "dft", "energy_above_hull_meV_per_atom": 38, "magnetic_order": "none"}, "notes_on_the_results": {"notes": ["Every transition is moved up by 0.54 eV, which makes the least direct gap 2.45 eV, as in HSE06. The band gap in HSE06 is 2.43 eV, and without phonons nothing is absorbed between the two.", "The transition across r²SCAN's least direct gap, at a point near k = (0.17, 0.06, 0.16), is weak: its Kane energy 2|p|²/m is 0.15 eV, as a mean over polarisations (0.21 across c and 0.01 along c). The first transition at that point whose mean Kane energy is 1 eV or more lies 1.21 eV higher.", "Some polarisation reaches 1 per μm at 2.46 eV, and at 2.57 eV all of them do, a spread of 0.12 eV. By axis, it is first reached at 2.46 eV across c and 2.57 eV along c.", "Up to 9 eV, the mean ε₂, smoothed, has a peak of 17 at 3.8 eV.", "The mean index rises by 0.4667 from 656 to 486 nm, for an Abbe number of 5.0, which doesn't count, since the crystal absorbs at or near those wavelengths.", "Sunlight (AM1.5G) offers 7.1 mA/cm² above the band gap of 2.43 eV, of which a film 500 nm thick on a mirror, with no reflection at its front, absorbs 6.5. With only the radiative loss of a perfect absorber with that gap, a film's efficiency would be 12.7%.", "Spin–orbit coupling, which is left out, narrows the least direct gap by 0.80 eV, and may move the onsets by as much. The absorption at 589 nm could then be much stronger. A solar cell's efficiency could be far from this one."]}, "run_times": {"this_property": ["HSE06 single point with band energies (10 atoms, 50 k-points, bands at 5 k-points): 20 s on 16 vCPUs (AMD EPYC).", "r²SCAN single point with independent-particle optics, 2 runs (10 atoms, 4×4×4 k-mesh): 13 s (1 k-point for the optics, 28 empty bands) and 4.8 min (55 empty bands) on 4 vCPUs (AMD EPYC).", "Together these used 26 vCPU-minutes."]}}